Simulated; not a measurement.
{"formula": "TiTaMoRu", "space_group": "F-43m", "property": "plasma frequency and Fermi velocity", "method": {"name": "r²SCAN", "program": "The DFT code and BoltzTraP2 26.3.1", "known_error": "In our tests on 28 metals, its plasma frequencies missed the measured ones by 13% in the median and were mostly too high, most of all in the magnets Fe and FeSn, at 1.7 and 2.6 times the measured."}, "notes": ["BoltzTraP2 interpolated the bands from 1771 irreducible k-points. The sums over the Fermi surface are at 300 K, without spin–orbit coupling. The plasma frequency is Drude's, unscreened. All electrons are taken to have one mean free path λ, which isn't calculated. Correlations that make electrons heavier are left out."], "structure": {"cell": {"a": 6.29}, "sites": [["Ti", "4a", 0, 0, 0], ["Ta", "4b", 0.5, 0.5, 0.5], ["Mo", "4c", 0.25, 0.25, 0.25], ["Ru", "4d", 0.75, 0.75, 0.75]], "relaxed_in": "r²SCAN", "starting_structure": "a calculated one from the Alexandria database"}, "values": {"plasma_frequency_eV": 5.79, "rms_fermi_velocity_1e5_m_per_s": 4.66, "resistivity_times_mean_free_path_1e-16_ohm_m2": 7.8}, "ground_state": {"method": "r²SCAN", "program": "dft", "energy_above_hull_meV_per_atom": 80, "magnetic_order": "none"}, "notes_on_the_results": {"notes": ["On their own k-mesh, these sums have 0.92 states per eV and atom at the Fermi level."]}, "run_times": {"this_property": ["r²SCAN single point with band energies, 8 runs (4 atoms, 9×9×9 k-mesh): from 8 s (bands at 56 k-points) to 19 s (bands at 320 k-points) on 4 vCPUs (AMD EPYC), summing to 2.0 min.", "r²SCAN single point with band energies (4 atoms, 9×9×9 k-mesh, bands at 1,771 k-points): 13 s on 16 vCPUs (AMD EPYC).", "BoltzTraP2, band interpolation and Boltzmann transport, 5 runs (4 atoms, 3 bands): from 13 s (56 irreducible k-points) to 74 s (1,771 irreducible k-points) on 4 vCPUs (AMD EPYC), summing to 2.3 min.", "Together these used 21 vCPU-minutes."]}}